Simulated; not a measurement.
{"formula": "Ti8AlSn2", "space_group": "C2/m", "property": "relaxed structure and formation energy", "method": {"name": "r²SCAN", "program": "dft", "known_error": "On alloys and other crystals with few anions or none in our tests, it missed measured formation enthalpies by 0.05 eV per atom and volumes by 1.5% on average. Its competing phases and elements may have used any of our builds. Put on one zero, their energies agreed within 0.13 meV per atom in nine of ten, but about one magnetic run in fifty ended in another state."}, "notes": ["A learned potential took the relaxation's first steps, and DFT finished it. No distortion of lower symmetry was looked for, except any that an order of spins or orbitals brings, so the crystal may be unstable against one.", "The values with spin–orbit coupling rest on a further run, with no atom moved and the spins started along c. All the others leave it out.", "The hull is built from a list of measured and predicted phases of these elements, in the same method. Most of those were relaxed by a learned potential and then loosely by DFT, which in a few left the potential's cell as it was.", "In our tests the cohesive energies of 22 transition metals missed by 0.4 eV per atom on average, and a compound carries its elements' errors in proportion.", "The states at the Fermi level are averaged over about 0.1 eV.", "A label such as Ti1 counts that element's sites, in the structure's order.", "The formation energy is relative to ω-Ti (lower in r²SCAN than its usual form), fcc Al and grey Sn.", "Our list of phases has no other structure of this formula, so none was compared.", "r²SCAN puts grey tin, the reference for Sn, about 0.1 eV per atom too far below white tin, the metal (against the real difference in Mehl et al., arXiv:2010.07168). So a metal's formation energy can be about 0.1 eV too high for each Sn atom, as our fit to measured intermetallics also finds, with a wide scatter. That changes its energy above the hull only where elemental Sn is a competing phase.", "r²SCAN can give a metal moments that are too large, or that the real one lacks, and can choose the wrong order."], "values": {"formation_energy_eV_per_atom": -0.28, "energy_above_hull_meV_per_atom": 64, "cohesive_energy_eV_per_atom": 4.61, "band_gap_eV": 0.0, "states_at_fermi_level_per_eV_per_atom": 0.7, "unenhanced_sommerfeld_coefficient_mJ_per_K2_per_mol_of_atoms": 1.66, "density_g_per_cm3": 5.47, "volume_Å3_per_atom": 17.86, "magnetic_order": "antiferromagnetic", "kind_of_order_is_decided_in_this_method": true, "net_moment_μB_per_formula_unit": 0.0, "formation_energy_with_spin_orbit_eV_per_atom": -0.28, "band_gap_with_spin_orbit_eV": 0.0, "states_at_fermi_level_with_spin_orbit_per_eV_per_atom": 0.7, "dimensions_of_bonding": 3, "is_polar": false, "nearest_neighbours_Å": {"Ti–Ti": 2.76, "Ti–Sn": 2.83, "Ti–Al": 2.85}, "neighbours": {"Ti1": "8 Ti at 2.79 to 3.28 Å, 3 Sn (2 at 2.83 and 1 at 3.22 Å) and 1 Al at 2.85 Å", "Ti2": "8 Ti at 2.80 to 3.05 Å, 3 Sn (1 at 2.84 and 2 at 2.97 Å) and 1 Al at 2.86 Å [cuboctahedron]", "Ti3": "7 Ti at 2.76 to 3.04 Å, 2 Al at 2.85 Å and 3 Sn (2 at 2.91 and 1 at 2.98 Å) [cuboctahedron]", "Ti4": "9 Ti (6 at 2.76 to 2.80 and 3 at 3.28 to 3.37 Å), 2 Al at 2.88 Å and 1 Sn at 2.89 Å", "Al": "12 Ti (6 at 2.85, 2 at 2.86 and 4 at 2.88 Å) [cuboctahedron]", "Sn": "10 Ti at 2.83 to 3.22 Å and 2 Sn at 3.38 Å"}, "shortest_distances_of_other_pairs_Å": {"Al–Sn": 3.94}, "lowest_mixture_of_other_formulas": [{"formula": "Ti3Sn", "space_group": "Pm-3n", "share_of_atoms": 0.727, "formation_energy_eV_per_atom": -0.344, "structure_is_by_analogy": true}, {"formula": "Ti3Al", "space_group": "P6_3/mmc", "share_of_atoms": 0.182, "formation_energy_eV_per_atom": -0.296, "structure_is_from": "the Materials Project"}, {"formula": "TiAl", "space_group": "P4/mmm", "share_of_atoms": 0.091, "formation_energy_eV_per_atom": -0.444, "structure_is_from": "the Materials Project"}], "energy_above_that_mixture_meV_per_atom": 64}, "structure": {"cell": {"a": 14.525, "b": 4.191, "c": 6.97, "beta": 112.14}, "sites": [["Ti", "4i", 0.0843, 0, 0.442], ["Ti", "4i", 0.1777, 0, 0.9145], ["Ti", "4i", 0.3625, 0, 0.8115], ["Ti", "4i", 0.4581, 0, 0.2392], ["Al", "2a", 0, 0, 0], ["Sn", "4i", 0.2854, 0, 0.3501]], "relaxed_in": "r²SCAN", "before_relaxation": {"source": "a calculated one from the Alexandria database", "space_group": "C2/m", "cell": {"a": 14.772, "b": 4.071, "c": 6.928, "beta": 109.97}, "sites": [["Ti", "4i", 0.0834, 0, 0.4414], ["Ti", "4i", 0.1774, 0, 0.9191], ["Ti", "4i", 0.3654, 0, 0.8167], ["Ti", "4i", 0.4565, 0, 0.2443], ["Al", "2a", 0, 0, 0], ["Sn", "4i", 0.2826, 0, 0.3506]]}}, "run_times": {"relaxation_and_ground_state": ["The learned potential PET-MAD, first guess at the structure, which DFT may not use (11 atoms): 9 s on 4 vCPUs (AMD EPYC).", "r²SCAN single point (11 atoms, 60 k-points, spin-polarised): 57 s on 4 vCPUs (AMD EPYC).", "r²SCAN single point (11 atoms, 240 k-points, spin-polarised, light settings): 4.8 min on 16 vCPUs (AMD EPYC).", "r²SCAN relaxation, 2 runs (spin-polarised): 37 s (11 atoms, 192 k-points, 7 steps) and 64 s (22 atoms, 108 k-points, 8 steps) on 16 vCPUs (AMD EPYC).", "r²SCAN single point (11 atoms, 240 k-points, light settings): 16 s on 4 vCPUs (AMD EPYC).", "r²SCAN single point, 50 runs (spin-polarised): from 11 s (11 atoms, 240 k-points, light settings) to 75 s (22 atoms, 144 k-points, light settings) on 16 vCPUs, summing to 26 min.", "r²SCAN single point with band energies (22 atoms, 288 k-points, bands at 203 k-points, spin-polarised): 1.7 min on 16 vCPUs (AMD EPYC).", "r²SCAN single point with density of states (22 atoms, 54 k-points, 432-point k-mesh for the density of states, spin-polarised): 48 s on 16 vCPUs (AMD EPYC).", "r²SCAN+SOC single point with density of states (22 atoms, 54 k-points, 432-point k-mesh for the density of states): 3.6 min on 16 vCPUs (AMD EPYC).", "Together these used 10 vCPU-hours."]}}